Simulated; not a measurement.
{"series": "Ions by the loss of H from MH(vinyl)2, in the gas", "what_changes": "the central atom, M", "about": "These values are gathered from the members' own records, and the series may have further members that aren't given here. A pair of members is compared in the methods that have both. The methods disagree on it if two put it in opposite orders, each by more than any stated margin, and it's otherwise too close to tell if one is within that margin. Signs are counted likewise. A percentage is null where the mean size is within the margin. Agreement between methods doesn't show that they're right.", "quantities": [{"quantity": "the threshold at 0 K of dissociative attachment, with the electron on what is lost, in eV", "methods_and_checks": ["A threshold is the least energy that an electron has to bring for the parts at rest, with no barrier or resonance calculated, and a negative one means that the step gives out energy. Single points in PySCF, in a triple-zeta basis with diffuse functions (quadruple zeta for CCSD(T)), on ωB97X-D3(BJ) structures, with a shared spin–orbit shift and, unless the value is vertical, zero-point energy. A member may never have been made. Each ion has the lowest form that any start reached. Other isomers weren't searched for, and may lie lower. Thresholds of attachment aren't checked against measurements."], "members": [{"member": "e⁻ + ScH(vinyl)2 → Sc(vinyl)2 + H⁻", "note": "ScH(vinyl)2 has 2 further Sc–C contacts at a bonding distance (2.46 Å) and 2 further Sc–H contacts at a bonding distance (2.19 Å). Sc(vinyl)2 has 2 further Sc–C contacts at a bonding distance (2.46 Å) and 2 further Sc–H contacts at a bonding distance (2.16 Å).", "ωB97M-V": 2.44, "PBE0-D3(BJ)": 2.46, "r²SCAN-D4": 2.41, "B2GP-PLYP-D3(BJ)": 2.67, "CCSD(T)": 2.58}, {"member": "e⁻ + YH(vinyl)2 → Y(vinyl)2 + H⁻", "note": "YH(vinyl)2 has 2 further Y–C contacts at a bonding distance (2.62 Å) and 2 further Y–H contacts at a bonding distance (2.32, 2.33 Å). Y(vinyl)2 has 2 further Y–C contacts at a bonding distance (2.63, 2.67 Å) and 2 further Y–H contacts at a bonding distance (2.35, 2.39 Å).", "ωB97M-V": 2.44, "PBE0-D3(BJ)": 2.37, "r²SCAN-D4": 2.33, "B2GP-PLYP-D3(BJ)": 2.51, "CCSD(T)": 2.39}, {"member": "e⁻ + LaH(vinyl)2 → La(vinyl)2 + H⁻", "note": "LaH(vinyl)2 has 2 further La–C contacts at a bonding distance (2.77 Å) and 2 further La–H contacts at a bonding distance (2.44 Å). La(vinyl)2 has 2 further La–C contacts at a bonding distance (2.77, 2.84 Å) and 2 further La–H contacts at a bonding distance (2.46, 2.55 Å).", "ωB97M-V": 2.31, "PBE0-D3(BJ)": 2.26, "r²SCAN-D4": 2.17, "B2GP-PLYP-D3(BJ)": 2.35, "CCSD(T)": 2.22}], "agreement": {"margin": 0.05, "all methods": {"on_each_member's_sign": {"agree": 3, "disagree": 0}, "on_each_pair's_order": {"agree": 2, "disagree": 0, "too_close_to_tell": 1}}, "PBE0-D3(BJ) against ωB97M-V": {"on_each_member's_sign": {"agree": 3, "disagree": 0}, "on_each_pair's_order": {"agree": 2, "disagree": 0, "too_close_to_tell": 1}, "mean_difference": -0.0333, "mean_absolute_difference_as_percent_of_the_mean_size": 1.9, "mean_absolute_difference_in_changes_between_members_as_percent_of_their_mean_size": 69.2}, "r²SCAN-D4 against ωB97M-V": {"on_each_member's_sign": {"agree": 3, "disagree": 0}, "on_each_pair's_order": {"agree": 2, "disagree": 0, "too_close_to_tell": 1}, "mean_difference": -0.0933, "mean_absolute_difference_as_percent_of_the_mean_size": 3.9, "mean_absolute_difference_in_changes_between_members_as_percent_of_their_mean_size": 84.6}, "B2GP-PLYP-D3(BJ) against ωB97M-V": {"on_each_member's_sign": {"agree": 3, "disagree": 0}, "on_each_pair's_order": {"agree": 2, "disagree": 0, "too_close_to_tell": 1}, "mean_difference": 0.113, "mean_absolute_difference_as_percent_of_the_mean_size": 4.7, "mean_absolute_difference_in_changes_between_members_as_percent_of_their_mean_size": 146.2}, "CCSD(T) against ωB97M-V": {"on_each_member's_sign": {"agree": 3, "disagree": 0}, "on_each_pair's_order": {"agree": 2, "disagree": 0, "too_close_to_tell": 1}, "mean_difference": 0.0, "mean_absolute_difference_as_percent_of_the_mean_size": 3.9, "mean_absolute_difference_in_changes_between_members_as_percent_of_their_mean_size": 176.9}}}, {"quantity": "the threshold at 0 K of dissociative ionisation, in eV", "methods_and_checks": ["A threshold is the least energy that an electron has to bring for the parts at rest, with no barrier or resonance calculated, and a negative one means that the step gives out energy. Single points in PySCF, in a triple-zeta basis with diffuse functions (quadruple zeta for CCSD(T)), on ωB97X-D3(BJ) structures, with a shared spin–orbit shift and, unless the value is vertical, zero-point energy. A member may never have been made. Each ion has the lowest form that any start reached. Other isomers weren't searched for, and may lie lower. The check that follows covers only the members that are marked as within it. On 16 measured thresholds of dissociative ionisation (of halomethanes, three hydrides and three carbonyls), ωB97M-V is off by a mean of 0.25 eV (2.1%), which passes the limit of 3% that was set beforehand, as do its trends."], "members": [{"member": "e⁻ + ScH(vinyl)2 → Sc(vinyl)2⁺ + H + 2 e⁻", "note": "ScH(vinyl)2 has 2 further Sc–C contacts at a bonding distance (2.46 Å) and 2 further Sc–H contacts at a bonding distance (2.19 Å).", "ωB97M-V": 8.74, "PBE0-D3(BJ)": 8.55, "r²SCAN-D4": 8.56, "B2GP-PLYP-D3(BJ)": 8.68, "CCSD(T)": 8.82}, {"member": "e⁻ + YH(vinyl)2 → Y(vinyl)2⁺ + H + 2 e⁻", "note": "YH(vinyl)2 has 2 further Y–C contacts at a bonding distance (2.62 Å) and 2 further Y–H contacts at a bonding distance (2.32, 2.33 Å).", "ωB97M-V": 8.46, "PBE0-D3(BJ)": 8.25, "r²SCAN-D4": 8.28, "B2GP-PLYP-D3(BJ)": 8.35, "CCSD(T)": 8.49}, {"member": "e⁻ + LaH(vinyl)2 → La(vinyl)2⁺ + H + 2 e⁻", "note": "LaH(vinyl)2 has 2 further La–C contacts at a bonding distance (2.77 Å) and 2 further La–H contacts at a bonding distance (2.44 Å).", "ωB97M-V": 7.79, "PBE0-D3(BJ)": 7.64, "r²SCAN-D4": 7.67, "B2GP-PLYP-D3(BJ)": 7.66, "CCSD(T)": 7.77}], "agreement": {"margin": 0.05, "all methods": {"on_each_member's_sign": {"agree": 3, "disagree": 0}, "on_each_pair's_order": {"agree": 3, "disagree": 0}}, "PBE0-D3(BJ) against ωB97M-V": {"on_each_member's_sign": {"agree": 3, "disagree": 0}, "on_each_pair's_order": {"agree": 3, "disagree": 0}, "mean_difference": -0.183, "mean_absolute_difference_as_percent_of_the_mean_size": 2.2, "mean_absolute_difference_in_changes_between_members_as_percent_of_their_mean_size": 6.3}, "r²SCAN-D4 against ωB97M-V": {"on_each_member's_sign": {"agree": 3, "disagree": 0}, "on_each_pair's_order": {"agree": 3, "disagree": 0}, "mean_difference": -0.16, "mean_absolute_difference_as_percent_of_the_mean_size": 1.9, "mean_absolute_difference_in_changes_between_members_as_percent_of_their_mean_size": 6.3}, "B2GP-PLYP-D3(BJ) against ωB97M-V": {"on_each_member's_sign": {"agree": 3, "disagree": 0}, "on_each_pair's_order": {"agree": 3, "disagree": 0}, "mean_difference": -0.1, "mean_absolute_difference_as_percent_of_the_mean_size": 1.2, "mean_absolute_difference_in_changes_between_members_as_percent_of_their_mean_size": 7.4}, "CCSD(T) against ωB97M-V": {"on_each_member's_sign": {"agree": 3, "disagree": 0}, "on_each_pair's_order": {"agree": 3, "disagree": 0}, "mean_difference": 0.03, "mean_absolute_difference_as_percent_of_the_mean_size": 0.5, "mean_absolute_difference_in_changes_between_members_as_percent_of_their_mean_size": 10.5}}}, {"quantity": "the threshold at 0 K of dissociative attachment, with the electron on what remains, in eV", "methods_and_checks": ["A threshold is the least energy that an electron has to bring for the parts at rest, with no barrier or resonance calculated, and a negative one means that the step gives out energy. Single points in PySCF, in a triple-zeta basis with diffuse functions (quadruple zeta for CCSD(T)), on ωB97X-D3(BJ) structures, with a shared spin–orbit shift and, unless the value is vertical, zero-point energy. A member may never have been made. Each ion has the lowest form that any start reached. Other isomers weren't searched for, and may lie lower. Thresholds of attachment aren't checked against measurements."], "members": [{"member": "e⁻ + ScH(vinyl)2 → Sc(vinyl)2⁻ (rearranged) + H", "note": "ScH(vinyl)2 has 2 further Sc–C contacts at a bonding distance (2.46 Å) and 2 further Sc–H contacts at a bonding distance (2.19 Å). Sc(vinyl)2⁻ has 2 stretched or broken Sc–H bonds (2.88, 2.91 Å). So this value isn't comparable with an intact ion's. In the reference determinant of CCSD(T), Sc(vinyl)2⁻ is a mixture of spins (⟨S²⟩ is 0.64, against 0.00 for a pure singlet), which makes CCSD(T) and B2GP-PLYP-D3(BJ) less sure.", "ωB97M-V": 2.73, "PBE0-D3(BJ)": 2.53, "r²SCAN-D4": 2.63, "B2GP-PLYP-D3(BJ)": 2.72, "CCSD(T)": 2.65}, {"member": "e⁻ + YH(vinyl)2 → Y(vinyl)2⁻ + H", "note": "YH(vinyl)2 has 2 further Y–C contacts at a bonding distance (2.62 Å) and 2 further Y–H contacts at a bonding distance (2.32, 2.33 Å).", "ωB97M-V": 2.5, "PBE0-D3(BJ)": 2.36, "r²SCAN-D4": 2.51, "B2GP-PLYP-D3(BJ)": 2.32, "CCSD(T)": 2.21}, {"member": "e⁻ + LaH(vinyl)2 → La(vinyl)2⁻ + H", "note": "LaH(vinyl)2 has 2 further La–C contacts at a bonding distance (2.77 Å) and 2 further La–H contacts at a bonding distance (2.44 Å). In the reference determinant of CCSD(T), La(vinyl)2⁻ is a mixture of spins (⟨S²⟩ is 0.48, against 0.00 for a pure singlet), which makes CCSD(T) less sure.", "ωB97M-V": 2.46, "PBE0-D3(BJ)": 2.33, "r²SCAN-D4": 2.26, "B2GP-PLYP-D3(BJ)": 2.24, "CCSD(T)": 2.18}], "agreement": {"margin": 0.05, "all methods": {"on_each_member's_sign": {"agree": 3, "disagree": 0}, "on_each_pair's_order": {"agree": 2, "disagree": 0, "too_close_to_tell": 1}}, "PBE0-D3(BJ) against ωB97M-V": {"on_each_member's_sign": {"agree": 3, "disagree": 0}, "on_each_pair's_order": {"agree": 2, "disagree": 0, "too_close_to_tell": 1}, "mean_difference": -0.157, "mean_absolute_difference_as_percent_of_the_mean_size": 6.1, "mean_absolute_difference_in_changes_between_members_as_percent_of_their_mean_size": 25.9}, "r²SCAN-D4 against ωB97M-V": {"on_each_member's_sign": {"agree": 3, "disagree": 0}, "on_each_pair's_order": {"agree": 2, "disagree": 0, "too_close_to_tell": 1}, "mean_difference": -0.0967, "mean_absolute_difference_as_percent_of_the_mean_size": 4.0, "mean_absolute_difference_in_changes_between_members_as_percent_of_their_mean_size": 77.8}, "B2GP-PLYP-D3(BJ) against ωB97M-V": {"on_each_member's_sign": {"agree": 3, "disagree": 0}, "on_each_pair's_order": {"agree": 2, "disagree": 0, "too_close_to_tell": 1}, "mean_difference": -0.137, "mean_absolute_difference_as_percent_of_the_mean_size": 5.3, "mean_absolute_difference_in_changes_between_members_as_percent_of_their_mean_size": 77.8}, "CCSD(T) against ωB97M-V": {"on_each_member's_sign": {"agree": 3, "disagree": 0}, "on_each_pair's_order": {"agree": 2, "disagree": 0, "too_close_to_tell": 1}, "mean_difference": -0.217, "mean_absolute_difference_as_percent_of_the_mean_size": 8.5, "mean_absolute_difference_in_changes_between_members_as_percent_of_their_mean_size": 77.8}}}]}